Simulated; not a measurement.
{"formula": "SrLaGa3O7", "space_group": "Cmm2", "property": "point defect", "of": {"defect": "Sr on La's site"}, "method": {"name": "r²SCAN supercell at one k-point, searched from several starting structures in PBEsol, corrected for its size, and set against HSE06's band edges", "program": "VASP 6.6.1, with our DFT code for the band edges and the permittivity, and pydefect 0.10.1 for the correction"}, "notes": ["Charges from +1 to −1 were calculated, in a supercell of 48 atoms whose images lie 9.7 Å apart. There, at one mean-value k-point, away from Γ, VASP relaxed eight defect structures with PBEsol, and then, with r²SCAN, the best at each charge that the defect held. A relaxation stops, often at its first step in the second functional, once it is predicted to gain under 4 meV more in the first or 8 meV in the second, and that gain is counted. One that runs out of steps may have up to 50 meV left. The size correction (after Kumagai and Oba) uses a static permittivity of 9.1 to 14.4 by axis.", "Only the nearest neighbours are listed, so longer bonds may be left out.", "The remaining notes are on the crystal's structure and ground state.", "The gap in r²SCAN is typically 20 to 30% too narrow, by our tests."], "caution": "Some of these results are doubtful; see the notes after them.", "values": {"stable_charges": null, "transition_levels": null, "formation_energy_with_fermi_level_at_valence_band_top_eV": null, "formation_energy_with_fermi_level_in_mid_gap_eV": null}, "structure": {"cell": {"a": 11.395, "b": 11.372, "c": 5.336}, "sites": [["Sr", "4e", 0, 0.1616, 0], ["La", "4d", 0.3364, 0, 0.0173], ["Ga", "4c", 0.25, 0.25, 0.51], ["Ga", "4d", 0.144, 0, 0.4751], ["Ga", "4e", 0, 0.3565, 0.5426], ["O", "2a", 0, 0, 0.3273], ["O", "2b", 0, 0.5, 0.7067], ["O", "4d", 0.1485, 0, 0.8119], ["O", "4e", 0, 0.3683, 0.205], ["O", "8f", 0.1264, 0.2918, 0.7114], ["O", "8f", 0.2158, 0.1241, 0.305]], "relaxed_in": "r²SCAN", "starting_structure": "a calculated one from the Alexandria database"}, "ground_state": {"method": "r²SCAN", "program": "our DFT code", "energy_above_hull_meV_per_atom": 0, "magnetic_order": "none"}, "notes_on_the_results": {"notes": ["The band edges are HSE06's, by our DFT code, 5.0 eV apart. Aligned by the mean electrostatic potential, HSE06's valence-band top lies 0.75 eV below r²SCAN's, and its conduction-band bottom 0.33 eV above r²SCAN's, whose gap is 3.97 eV with the supercell's settings. Unless it is said below, a deep level stays put while those edges move, so its depth changes by that edge's shift.", "The defect's levels aren't settled, since at a charge of +1 the whole cell rearranged. Started from the same rearrangement, the perfect supercell gains nothing that matters in PBEsol, so the rearrangement is the defect's own, and reaches too far for this cell.", "The study goes on without counting those runs of the defect, so none of the numbers below is settled. That leaves no calculated state at a charge of +1, though one there may be stable. It may lie far lower, so any formation energy below may be far too high, and any charge beyond those that were calculated is a guess. As the Fermi level rises through the gap, the defect's charge goes from 0 to −1. (0/−1) lies 1.43 eV above the valence-band top and 3.61 eV below the conduction-band bottom: its hole traps itself on a single O (one with 1 Ga and 3 Sr neighbours). That comes from the closed shell's own orbital, counted from the band edge, which avoids the self-interaction that spreads such a carrier. This level moves with that edge, so HSE06's shift is no part of its depth.", "At a charge of −1, it has 8 O at 2.50 to 3.03 Å, where La had 8 O at 2.41 to 2.91 Å. At a charge of 0 the defect has the trapped hole. 81% of its orbital is on one O. The O's bond to Ga, of 1.79 Å, lengthens by 0.07 Å, and its 3 bonds to Sr, of 2.50 to 2.59 Å, lengthen by between 0.08 and 0.30 Å. The O moves 0.22 Å relative to those neighbours. Farther out, three O at 3.37 to 5.92 Å move most, by 0.34 to 0.43 Å.", "Formation energy, not settled: −0.04 eV with the Fermi level in mid-gap (1.04 eV at the valence-band top and −2.57 eV at the conduction-band bottom), under the conditions of growth that favour the defect most, with chemical potentials, counted from the elements at 0 K, of −5.22 eV for Sr and −7.89 eV for La, in equilibrium with O₂ gas at 1000 K and 1 bar, solid SrGa₂O₄ from the Materials Project and solid Sr₃Ga₄O₉ from the Materials Project. Under the conditions that favour it least, it costs 1.68 eV more. Where the energy is below zero, the defect would form until it had moved the Fermi level.", "At a charge of 0 the defect can capture an electron from the conduction-band bottom, which frees 3.61 eV. Its luminescence isn't settled, since its levels aren't, so these numbers are only for information. The atoms then move, by 5.7 amu^½ Å in mass-weighted distance, and give 1.33 eV to phonons, so the emission peaks at 2.28 eV. Of that relaxation, 0.48 eV is the correction for the cell's size, mostly for the ions' polarisation beyond it. The motion and its forces are only those within the cell. By the forces that set off that motion, the phonons' mean energy is 41 meV, and so the Huang–Rhys factor is 32. That makes the band 0.55 eV wide at half its height in the cold, and 0.68 eV at 300 K. The two states' parabolas cross 0.98 eV up, which is the classical barrier to capture without light. Any error in HSE06's gap passes into these energies.", "At a charge of +1 at least one starting structure didn't settle, or rearranged the whole cell, and is left out.", "These further numbers aren't settled. A state at a charge of +1 isn't counted, since the whole cell rearranged. If it is counted, then by r²SCAN's own states, at +1, 0 and −1, without the trapped one, (+1/−1) lies 0.35 eV above the valence-band top."], "on_the_method": {"known_error": "This sort of defect wasn't checked systematically, but donors' levels deeper than 0.1 eV were 0.4 eV from measured ones on average, and anion vacancies' 0.6 eV; formation energies were 0.5 eV off for Schottky and Frenkel pairs, nearly all in halides, and a like calculation of neutral oxygen vacancies was 0.8 eV off."}}, "run_times": {"this_property": ["Our DFT code, r²SCAN single point (24 atoms, 24 k-points): 16 s on 4 vCPUs (AMD EPYC).", "Our DFT code, HSE06 single point with band energies (24 atoms, 16 k-points, bands at 1 k-point): 93 s on 16 vCPUs (AMD EPYC).", "Our DFT code, r²SCAN single point with band energies (24 atoms, 54 k-points, bands at 4 k-points): 26 s on 4 vCPUs (AMD EPYC).", "Our DFT code, r²SCAN DFPT Γ-point phonons, permittivity and Born charges with their ground state (24 atoms, 24 k-points, further k-points of its own for the field's response): 74 s on 16 vCPUs (AMD EPYC).", "pydefect, finite-size charge corrections, 17 runs: 2 to 3 s each on 4 vCPUs (Intel Xeon), summing to 37 s.", "Its runs, timed or not, include those on the perfect crystal, and any on an element, but not those behind its hull of competing phases."]}}